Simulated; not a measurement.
{"formula": "Mg3Ni5O8", "space_group": "R-3m", "property": "lattice thermal conductivity", "of": {"temperature_K": 300}, "method": {"name": "the phonons' Boltzmann equation with three-phonon, four-phonon and isotope scattering but none by spins, and wave-like tunnelling between branches, on forces from r²SCAN+U", "program": "The DFT code, phono3py 4.13 and FourPhonon 1.3, with our own scripts for the force constants", "known_error": "In our test of r²SCAN near 300 K on 44 crystals that are bonded in three dimensions, it lay typically 13% above single crystals' measured values and 50% above polycrystals', and one in ten was off by a factor of 2. None of those was a metal or a magnet, or held hydrogen."}, "notes": ["The crystal is taken as perfectly ordered, and any mixing of its elements on one kind of site, as in a solid solution, would usually lower the conductivity, and greatly if their masses differ widely.", "The conductivity is a mean over directions, for the perfect lattice as it is at 0 K, whether or not that survives to this temperature.", "The force constants were fitted to the forces in 84 randomly displaced supercells, with Born charges found by perturbation theory with PBEsol+U, on the crystal as relaxed in that, with a U of 6.2 eV on Ni.", "The forces are those of the ferrimagnetic state that was calculated, at 0 K. Heat that the spins carry is left out, and so is their scattering of phonons. That scattering would lower the lattice's part, above all where the spins are disordered. In our test at 300 K, MnF₂, MnO and MnTe, and NiO and Fe₂O₃ with a U, came out at 0.7 to 1.4 times their measured conductivities, but Cr₂O₃ at 3.4 times.", "The strongest bonds set the cubic forces' share, which says little of a loosely held atom.", "The carriers' medians are weighted by the heat that each mode carries, and that of the free path needn't be the product of the other two. These medians follow whichever modes still carry the heat, so more scattering can raise them.", "Branches are counted from the lowest at each wavevector.", "The phonons' mesh has 441 wavevectors, and a listed mode's share of the heat is that of all its equivalent wavevectors together. The modes nearest Γ also stand for the longer waves that the mesh misses, so their shares, and those of the lowest frequencies, depend on the mesh.", "Tunnelling between branches is in the conductivity, and is left out of the shares of the heat and of the medians.", "The grains' walls are taken to scatter every phonon. The values by axis within one grain have the bulk crystal's tunnelling.", "This cell is nearly made up of copies of a smaller one, whose branches it folds together, so tunnelling's share isn't settled. In our test, on structures that a learned potential relaxed and with its forces, practically pure MgO, Si and AlN in cells of 16 to 64 atoms got 11 to 25% less conductivity than in their own cells, and up to 22% of it counted as tunnelling, against under 1%.", "An element's sites are numbered in the order in which the structure lists them.", "The heat capacity and the diffusivity too are the vibrations' alone.", "Wavevectors q are in the reciprocal axes of the conventional cell.", "The remaining notes are on the crystal's structure and ground state.", "In our tests on oxides of divalent Mn or Ni, the gap in r²SCAN with a U was mostly too narrow, by up to 1.8 eV.", "r²SCAN+U can choose the wrong magnetic order, or give one to a crystal that really has none."], "values": {"conductivity_W_per_m_K": 22, "conductivity_by_axis_W_per_m_K": {"a": 22, "b": 22, "c": 22}, "isotopically_pure_conductivity_W_per_m_K": 22, "conductivity_in_100_nm_grains_W_per_m_K": 11, "conductivity_by_axis_within_one_100_nm_grain_W_per_m_K": {"a": 12, "b": 12, "c": 9.9}, "frequency_below_which_heat_is_carried_in_100_nm_grains_cm-1": {"50%": 134, "90%": 322}, "percent_of_heat_by_the_lowest_three_branches_in_100_nm_grains": 68, "lattice_thermal_diffusivity_mm2_per_s": 6.2, "isochoric_heat_capacity_MJ_per_m3_K": 3.51, "heat_carriers": {"median_free_path_nm": 86, "median_speed_km_per_s": 4.3, "median_lifetime_ps": 21, "percent_of_heat_capacity_that_carries_half_the_heat": 0.58}, "frequency_below_which_heat_is_carried_cm-1": {"50%": 91, "90%": 247}, "percent_of_heat_by_frequency_cm-1": {"0 to 50": 4, "50 to 100": 51, "100 to 150": 24, "150 to 200": 7, "200 to 250": 3, "250 to 300": 3, "300 to 350": 3, "over 350": 4}, "percent_of_heat_by_branch": {"1": 37, "2": 21, "3": 25, "4": 1, "5": 1, "6": 1, "7 to 48": 13}, "modes_that_carry_the_most_heat": [{"branch": 2, "at": "q = (0, 1/7, 1/3)", "equivalent_wavevectors": 6, "frequency_cm-1": 54, "speed_km_per_s": 4.3, "lifetime_ps": 160, "percent_of_heat": 8.2}, {"branch": 1, "at": "q = (0, 1/7, 1/3)", "equivalent_wavevectors": 6, "frequency_cm-1": 54, "speed_km_per_s": 4.3, "lifetime_ps": 140, "percent_of_heat": 7.5}, {"branch": 3, "at": "q = (0, 0, 1/3)", "equivalent_wavevectors": 2, "frequency_cm-1": 59, "speed_km_per_s": 7.6, "lifetime_ps": 100, "percent_of_heat": 5.8}, {"branch": 3, "at": "q = (1/7, 0, 0)", "equivalent_wavevectors": 6, "frequency_cm-1": 72, "speed_km_per_s": 7.6, "lifetime_ps": 29, "percent_of_heat": 5.8}, {"branch": 3, "at": "q = (1/7, 0, 1/3)", "equivalent_wavevectors": 6, "frequency_cm-1": 93, "speed_km_per_s": 7.4, "lifetime_ps": 23, "percent_of_heat": 3.5}, {"branch": 1, "at": "q = (1/7, 1/7, 0)", "equivalent_wavevectors": 6, "frequency_cm-1": 72, "speed_km_per_s": 4.4, "lifetime_ps": 73, "percent_of_heat": 3.5}, {"branch": 1, "at": "q = (1/7, 0, 2/3)", "equivalent_wavevectors": 6, "frequency_cm-1": 80, "speed_km_per_s": 4.3, "lifetime_ps": 64, "percent_of_heat": 2.7}, {"branch": 1, "at": "q = (1/7, 0, 0)", "equivalent_wavevectors": 6, "frequency_cm-1": 42, "speed_km_per_s": 4.5, "lifetime_ps": 32, "percent_of_heat": 2.2}], "heat_capacity_weighted_anharmonic_linewidth_percent_of_frequency": 1.2, "cubic_forces_at_classical_thermal_displacements_percent_of_harmonic": 16, "four_phonon_percent_of_heat_carrying_phonons_scattering": 4, "tunnelling_percent_of_conductivity": null}, "structure": {"cell": {"a": 5.945, "c": 14.472}, "sites": [["Mg", "9d", 0.5, 0, 0.5], ["Ni", "3a", 0, 0, 0], ["Ni", "3b", 0, 0, 0.5], ["Ni", "9e", 0.5, 0, 0], ["O", "6c", 0, 0, 0.2488], ["O", "18h", 0.1662, 0.8338, 0.0838]], "relaxed_in": "r²SCAN+U (U = 2.4 eV on Ni)", "starting_structure": "a calculated one from the Alexandria database"}, "ground_state": {"method": "r²SCAN+U", "program": "dft", "energy_above_hull_meV_per_atom": 9, "magnetic_order": "ferrimagnetic"}, "notes_on_the_results": {"notes": ["The conductivity would be 5% higher without four-phonon scattering, and unchanged in the relaxation-time approximation.", "Our own correction for the longest sound waves, which phono3py's mesh samples poorly, gives 15% of the conductivity.", "Tunnelling isn't calculated again for the mean values without four-phonon scattering, with one isotope of each element and in grains, but is held at 0.82 W/(m K).", "By the fitted force constants, the lowest optical mode at Γ is 192 cm⁻¹, moving the atoms mostly perpendicular to c, with 93% of its kinetic energy on Ni (55% on Ni3 and 19% on Ni1); and the lowest mode of the waves that double the cell, at q = (0, 0, 3/2), is 136 cm⁻¹, moving the atoms mostly perpendicular to c, with 86% of its kinetic energy on Ni (67% on Ni3 and 20% on Ni1) and 14% on O (10% on O2).", "A separate calculation of its harmonic spectrum, by frozen waves, found no imaginary mode at its own wavevectors."]}, "run_times": {"this_property": ["Drawing of randomly displaced supercells: 2 s on 4 vCPUs (Intel Xeon).", "r²SCAN+U single point, 84 runs (spin-polarised): from 11 s (64 atoms, 4 k-points) to 64 s (80 atoms, 2×2×2 k-mesh) on 16 vCPUs, summing to 35 min.", "r²SCAN+U single point, 4 runs (48 atoms, 4 k-points, spin-polarised): 24 to 30 s each on 4 vCPUs (AMD EPYC), summing to 1.8 min.", "PBEsol+U single point, 2 runs (16 atoms, spin-polarised): 9 s (4×4×4 k-mesh) and 21 s (7×7×7 k-mesh) on 4 vCPUs (AMD EPYC).", "PBEsol+U relaxation (16 atoms, 4×4×4 k-mesh, spin-polarised, 5 steps): 19 s on 4 vCPUs (AMD EPYC).", "PBEsol+U single point with band energies (16 atoms, 7×7×7 k-mesh, bands at 63 k-points, spin-polarised): 16 s on 16 vCPUs (AMD EPYC).", "PBEsol+U single point with band energies, 2 runs (16 atoms, 7×7×7 k-mesh, spin-polarised): 36 s (bands at 29 k-points) and 37 s (bands at 15 k-points) on 4 vCPUs (AMD EPYC).", "PBEsol+U DFPT permittivity and Born charges with their ground state (16 atoms, 4×4×4 k-mesh, 6×6×6 k-mesh for the field's response in a reduced basis, spin-polarised): 1.7 min on 16 vCPUs (AMD EPYC).", "phono3py and FourPhonon, phonon Boltzmann transport with three-phonon scattering and randomly sampled four-phonon processes, after a fit of force constants to given forces (16 atoms, 441 three-phonon q-points): 3.5 min on 16 vCPUs (AMD EPYC).", "Together these used 11 vCPU-hours."]}}